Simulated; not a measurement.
{"formula": "LaVF6", "space_group": "Fm-3m", "property": "effective masses", "method": {"name": "r²SCAN+U without spin–orbit coupling or phonons, as the bare bands' conductivity masses, averaged over each edge's carriers at 300 K", "program": "The DFT code and BoltzTraP2 26.3.1"}, "notes": ["The distance to the next band is the least at one k-point, among the states within 0.1 eV of the edge.", "The masses are averaged over magnetic domains.", "A density-of-states mass is that of one band with both spins which would hold as many carriers.", "The moments are held in their order, which a real crystal may have lost at 300 K. Another order, even of nearly the same energy, can halve or double a heavy mass.", "These masses can depend strongly on the U, and with the same U two codes differed by a quarter in one of our tests. Real carriers in such a crystal may hop as small polarons, which are left out.", "The remaining notes are on the crystal's structure and ground state.", "In our tests on five chlorides and bromides, the gap in r²SCAN with a U was up to 1.5 eV too narrow. We have tested no fluoride, whose gap may be several eV too narrow.", "r²SCAN+U can choose the wrong magnetic order, or give one to a crystal that really has none."], "caution": "Some of these results are doubtful; see the notes after them.", "structure": {"cell": {"a": 8.547}, "sites": [["La", "4a", 0, 0, 0], ["V", "4b", 0.5, 0.5, 0.5], ["F", "24e", 0.2728, 0, 0]], "relaxed_in": "r²SCAN+U (U = 1 eV on V)", "starting_structure": "a calculated one from the Alexandria database"}, "values": {"electron_mass_mₑ": 8.3, "electron_density_of_states_mass_mₑ": 3.7, "effective_density_of_conduction_states_at_300_K_per_cm3": 1.8e+20, "conduction_bottom_at": "Γ", "distance_to_the_next_conduction_band_of_its_spin_eV": 2.04, "distance_to_the_conduction_bottom_of_the_other_spin_eV": 1.2, "hole_mass_mₑ": 20, "hole_density_of_states_mass_mₑ": 17, "effective_density_of_valence_states_at_300_K_per_cm3": 1.7e+21, "valence_top_at": "X", "distance_to_the_next_valence_band_of_its_spin_eV": 0.0, "distance_to_the_valence_top_of_the_other_spin_eV": "over 3"}, "ground_state": {"method": "r²SCAN+U", "program": "dft", "energy_above_hull_meV_per_atom": 93, "magnetic_order": "ferromagnetic", "kind_of_order_is_decided_in_this_method": false}, "notes_on_the_results": {"notes": ["Holes, whose edge lies at X: 20.0 mₑ in all directions. Their density-of-states mass, that of one band with both spins which would hold as many carriers as all their valleys do, is 16.8 mₑ. At the edge's own wavevector, the next band of its spin lies 0.14 eV lower. Among the states within 0.1 eV of the edge, that vertical distance falls to zero. The other spin's edge lies about 3.49 eV lower.", "The gap of these bands, 1.75 eV, is well under HSE06's, 3.56, but HSE06 can overstate the gaps of such compounds, so either may be the nearer.", "The remaining notes are on the crystal's structure and ground state.", "The magnetic order is undecided, since the lowest states are too close to rank with confidence.", "The gap depends on the order: in r²SCAN+U and on the same k-points, another state, with opposed spins and no net moment, has a gap that is 0.09 eV wider."], "on_the_method": {"known_error": "We have no test on magnets or on bands as narrow as its electrons' and holes', whose masses depend strongly on the functional and the U, and whose real carriers often hop as small polarons."}}, "run_times": {"this_property": ["r²SCAN+U single point with band energies (8 atoms, 6×6×6 k-mesh, bands at 44 k-points, spin-polarised): 22 s on 4 vCPUs (AMD EPYC).", "r²SCAN+U single point with band energies, 3 runs (8 atoms, 6×6×6 k-mesh, spin-polarised): from 18 s (bands at 229 k-points) to 28 s (bands at 320 k-points) on 16 vCPUs (AMD EPYC), summing to 73 s.", "BoltzTraP2, band interpolation and Boltzmann transport (8 atoms, 3 bands, 233 irreducible k-points): 5 s on 4 vCPUs (AMD EPYC).", "Together these used 21 vCPU-minutes."]}}